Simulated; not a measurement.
{"formula": "Ga3O3N", "space_group": "Pm", "property": "orbital make-up of the electronic states", "method": {"name": "r²SCAN, with Löwdin's projections of the states", "program": "our DFT code", "known_error": "In our tests on 61 crystals, our DFT code and VASP agreed within 0.05 eV on a centre and 1 point on a share nine times in ten, but another choice of orbitals often changes a share by 10 to 60% of itself, and typically moves a centre by 0.1 eV, or by 0.3 for an early metal's d and 0.7 for a metal's p."}, "notes": ["Our DFT code projects the states on free atoms' orbitals, made orthogonal by Löwdin's method, and our own script averages over energy, so counts and shares are approximate.", "A shell's centre is the mean energy of the middle 80% of its filled states, over all its element's atoms, and its marks are the means around their 10% and 90% points. Its count includes its share of the bonds, so a formally empty shell has one too.", "What a shell has below the lowest energy that is counted, as in the 2s bands of N, O and F, is left out, so its count can be short.", "Energies are from the valence-band top, and states are counted down to −12 eV, or −17 for Ga 4s. A shell may have gaps between its marks, so its centre is a mean and needn't be a level. Weight in a distant band can pull a mark far out, and the centre too.", "The shares of the highest filled and the lowest empty state are means over any states that are degenerate with them. Those within 0.3 eV can differ, since a flatter band nearby can outweigh that state.", "The rest of the states lies in shells that aren't named, such as most elements' outer s, or in no orbital, as between the atoms.", "The remaining notes are on the crystal's structure and ground state.", "The gap in r²SCAN is typically 20 to 30% too narrow, by our tests."], "caution": "The crystal's structure or ground state is in some doubt; see the notes after the results.", "values": {"filled_shells": {"Ga 4s": {"electrons_per_atom": 0.6, "centre_eV": -7.04, "lower_mark_eV": -12.7, "upper_mark_eV": -3.7}, "Ga 4p": {"electrons_per_atom": 0.8, "centre_eV": -4.29, "lower_mark_eV": -6.8, "upper_mark_eV": -1.7}, "O 2p": {"electrons_per_atom": 4.9, "centre_eV": -4.05, "lower_mark_eV": -6.9, "upper_mark_eV": -2.1}, "N 2p": {"electrons_per_atom": 4.4, "centre_eV": -2.02, "lower_mark_eV": -5.4, "upper_mark_eV": -0.3}}, "shares_within_0.3_eV_of_the_valence_band_top_percent": {"N 2p": 84, "O 2p": 7, "Ga 4p": 5, "the rest": 3}, "shares_within_0.3_eV_of_the_conduction_band_bottom_percent": {"Ga 4s": 58, "Ga 4p": 6, "O 2p": 3, "N 2p": 2, "the rest": 30}, "shares_of_the_highest_filled_state_percent": {"N 2p": 89, "O 2p": 5, "Ga 4p": 3, "the rest": 3}, "shares_of_the_lowest_empty_state_percent": {"Ga 4s": 65, "Ga 4p": 3, "O 2p": 1, "the rest": 31}}, "structure": {"cell": {"a": 7.999, "b": 6.338, "c": 8.13, "beta": 119.33}, "sites": [["Ga", "1a", 0, 0, 0], ["Ga", "1a", 0.0629, 0, 0.6325], ["Ga", "1a", 0.4261, 0, 0.0648], ["Ga", "1b", 0.0732, 0.5, 0.6398], ["Ga", "1b", 0.4203, 0.5, 0.0544], ["Ga", "1b", 0.9909, 0.5, 0.0036], ["Ga", "2c", 0.2252, 0.2501, 0.3865], ["Ga", "2c", 0.5853, 0.2568, 0.8177], ["Ga", "2c", 0.6639, 0.2433, 0.4653], ["O", "1a", 0.1669, 0, 0.896], ["O", "1a", 0.534, 0, 0.9033], ["O", "1b", 0.1533, 0.5, 0.8954], ["O", "1b", 0.801, 0.5, 0.5191], ["O", "2c", 0.1553, 0.2507, 0.5847], ["O", "2c", 0.4895, 0.2518, 0.1996], ["O", "2c", 0.4946, 0.251, 0.5593], ["O", "2c", 0.8521, 0.2469, 0.9017], ["N", "1a", 0.1509, 0, 0.2569], ["N", "1a", 0.8016, 0, 0.5119], ["N", "1b", 0.1422, 0.5, 0.2592], ["N", "1b", 0.5313, 0.5, 0.9039]], "relaxed_in": "r²SCAN", "starting_structure": "a calculated one from the Alexandria database"}, "ground_state": {"method": "r²SCAN", "program": "our DFT code", "energy_above_hull_meV_per_atom": 71, "magnetic_order": "none"}, "notes_on_the_results": {"notes": ["The remaining notes are on the crystal's structure and ground state.", "Another structure of this formula, one from the Materials Project in space group R-3m, lies 22 meV per atom below the crystal."]}, "run_times": {"this_property": ["Our DFT code, r²SCAN single point with density of states (28 atoms, 4×4×4 k-mesh, 576-point k-mesh for the density of states): 4.8 min on 16 vCPUs (Intel Xeon)."]}}